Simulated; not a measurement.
{"formula": "Mo2TeSe3", "space_group": "P3m1", "property": "lattice thermal conductivity", "of": {"temperature_K": 600}, "method": {"name": "the phonons' Boltzmann equation with three-phonon, four-phonon and isotope scattering, and wave-like tunnelling between branches, on forces from r²SCAN+rVV10", "program": "The DFT code, phono3py 4.13 and FourPhonon 1.3, with our own scripts for the force constants", "known_error": "In our test of r²SCAN+rVV10 near 300 K on 14 crystals of layers or chains, and none of molecules, it was typically a factor of 1.4 from the measured value, and mostly too high."}, "notes": ["Te and Se are ordered here on sites with like surroundings, over which a real sample may mix them at random. The conductivity is the ordered model's. Scattering by disorder is left out, so the disordered alloy's may be several times lower, above all where it mixes unlike masses.", "The conductivity is a mean over directions, for the perfect lattice as it is at 0 K, whether or not that survives to this temperature.", "The force constants were fitted to the forces in 186 randomly displaced supercells, with Born charges found by perturbation theory with r²SCAN.", "Across weak bonds the value is the least sure: in three layered crystals, other random supercells moved it by 11 to 24%, and the ratio of the best direction to the worst by up to 37%.", "The strongest bonds set the cubic forces' share, which says little of a loosely held atom.", "The carriers' medians are weighted by the heat that each mode carries, and that of the free path needn't be the product of the other two. These medians follow whichever modes still carry the heat, so more scattering can raise them.", "The carriers' speed along a direction is only its part that way, and the figures that name no direction are of the mean.", "Branches are counted from the lowest at each wavevector.", "The phonons' mesh has 2,205 wavevectors, and a listed mode's share of the heat is that of all its equivalent wavevectors together. The modes nearest Γ also stand for the longer waves that the mesh misses, so their shares, and those of the lowest frequencies, depend on the mesh.", "The grains' walls are taken to scatter every phonon. The values by axis within one grain include tunnelling.", "An element's sites are numbered in the order in which the structure lists them.", "Wavevectors q are in the reciprocal axes of the conventional cell.", "The values leave out spin–orbit coupling.", "The remaining notes are on the crystal's structure and ground state.", "Without spin–orbit coupling, a narrow gap in r²SCAN+rVV10 of a compound of Sb, Te, Hg or Tl can be too wide as well as too narrow."], "caution": "The crystal's structure or ground state is in some doubt; see the notes after the results.", "values": {"conductivity_W_per_m_K": 13, "conductivity_by_axis_W_per_m_K": {"a": 19, "b": 19, "c": 0.88}, "isotopically_pure_conductivity_W_per_m_K": 13, "conductivity_in_100_nm_grains_W_per_m_K": 7.7, "conductivity_by_axis_within_one_100_nm_grain_W_per_m_K": {"a": 11, "b": 11, "c": 0.36}, "frequency_below_which_heat_is_carried_in_100_nm_grains_cm-1": {"50%": 76, "90%": 129}, "percent_of_heat_by_the_lowest_three_branches_in_100_nm_grains": 47, "lattice_thermal_diffusivity_mm2_per_s": 6.9, "isochoric_heat_capacity_MJ_per_m3_K": 1.86, "heat_carriers": {"median_free_path_nm": 53, "median_speed_km_per_s": 2.6, "median_lifetime_ps": 16, "percent_of_heat_capacity_that_carries_half_the_heat": 2.9}, "heat_carriers_along_the_best_direction": {"median_speed_km_per_s": 2.3, "median_lifetime_ps": 15, "percent_of_heat_capacity_that_carries_half_the_heat": 1.9}, "heat_carriers_along_the_worst_direction": {"median_speed_km_per_s": 1.4, "median_lifetime_ps": 57, "percent_of_heat_capacity_that_carries_half_the_heat": 0.07}, "frequency_below_which_heat_is_carried_cm-1": {"50%": 61, "90%": 120}, "percent_of_heat_by_frequency_cm-1": {"0 to 20": 5, "20 to 40": 20, "40 to 60": 24, "60 to 80": 18, "80 to 100": 13, "100 to 120": 10, "120 to 140": 5, "140 to 160": 2, "over 160": 3}, "percent_of_heat_by_branch": {"1": 14, "2": 16, "3": 20, "4": 14, "5": 18, "6": 14, "7 to 18": 4}, "modes_that_carry_the_most_heat": [{"branch": 3, "at": "q = (1/21, 0, 0)", "equivalent_wavevectors": 6, "frequency_cm-1": 27, "speed_km_per_s": 4.8, "lifetime_ps": 110, "percent_of_heat": 3.6}, {"branch": 3, "at": "q = (1/21, 0, 1/5)", "equivalent_wavevectors": 6, "frequency_cm-1": 28, "speed_km_per_s": 4.6, "lifetime_ps": 82, "percent_of_heat": 2.1}, {"branch": 4, "at": "q = (0, 1/21, 1/5)", "equivalent_wavevectors": 6, "frequency_cm-1": 29, "speed_km_per_s": 4.6, "lifetime_ps": 61, "percent_of_heat": 1.6}, {"branch": 5, "at": "q = (1/21, 1/21, 1/5)", "equivalent_wavevectors": 12, "frequency_cm-1": 47, "speed_km_per_s": 4.5, "lifetime_ps": 38, "percent_of_heat": 1.5}, {"branch": 2, "at": "q = (1/21, 0, 0)", "equivalent_wavevectors": 6, "frequency_cm-1": 16, "speed_km_per_s": 3.0, "lifetime_ps": 110, "percent_of_heat": 1.4}, {"branch": 5, "at": "q = (1/21, 1/21, 0)", "equivalent_wavevectors": 6, "frequency_cm-1": 46, "speed_km_per_s": 4.6, "lifetime_ps": 41, "percent_of_heat": 0.9}, {"branch": 6, "at": "q = (1/21, 1/21, 2/5)", "equivalent_wavevectors": 12, "frequency_cm-1": 50, "speed_km_per_s": 4.1, "lifetime_ps": 30, "percent_of_heat": 0.9}, {"branch": 5, "at": "q = (1/21, 1/21, 2/5)", "equivalent_wavevectors": 12, "frequency_cm-1": 48, "speed_km_per_s": 4.2, "lifetime_ps": 27, "percent_of_heat": 0.9}], "heat_capacity_weighted_anharmonic_linewidth_percent_of_frequency": 0.75, "cubic_forces_at_classical_thermal_displacements_percent_of_harmonic": 18, "four_phonon_percent_of_heat_carrying_phonons_scattering": 5, "tunnelling_percent_of_conductivity": 0}, "structure": {"cell": {"a": 3.362, "c": 13.361}, "sites": [["Mo", "1a", 0, 0, 0], ["Mo", "1b", "1/3", "2/3", 0.4839], ["Te", "1a", 0, 0, 0.6244], ["Se", "1a", 0, 0, 0.3624], ["Se", "1b", "1/3", "2/3", 0.1228], ["Se", "1b", "1/3", "2/3", 0.8774]], "relaxed_in": "r²SCAN+rVV10", "starting_structure": "a calculated one from the Materials Project"}, "ground_state": {"method": "r²SCAN+rVV10", "program": "dft", "energy_above_hull_meV_per_atom": 21, "magnetic_order": "none"}, "notes_on_the_results": {"notes": ["The conductivity would be 6% higher without four-phonon scattering, and 15% lower in the relaxation-time approximation.", "Our own correction for the longest sound waves, which phono3py's mesh samples poorly, gives 6% of the conductivity.", "By the fitted force constants, the lowest optical mode at Γ is 24 cm⁻¹, moving the atoms mostly perpendicular to c, with 46% of its kinetic energy on Se (17% on Se2 and 17% on Se3), 35% on Mo (21% on Mo1 and 14% on Mo2) and 19% on Te; and the lowest mode of the waves that double the cell, at A, is 16 cm⁻¹, moving the atoms mostly perpendicular to c, with 37% of its kinetic energy on Te, 32% on Mo (27% on Mo2) and 31% on Se (22% on Se1). Under 40 cm⁻¹ the fit can be off by tens of cm⁻¹, and can hide a weak instability. A mode can be low because its atoms are heavy, so these shares needn't show which atom is held most loosely.", "A separate calculation of its harmonic spectrum, by frozen waves, found no imaginary mode at its own wavevectors.", "The remaining notes are on the crystal's structure and ground state.", "Learned potentials relaxed some other structures of this formula and put them higher, and DFT didn't calculate them, so one may still be lower."]}, "run_times": {"this_property": ["Drawing of randomly displaced supercells: 1 s on 4 vCPUs (AMD EPYC).", "r²SCAN+rVV10 single point, 172 runs: from 7 s (18 atoms, 18 k-points) to 1.8 min (30 atoms, 12 k-points) on 4 vCPUs, summing to 87 min.", "r²SCAN+rVV10 single point, 18 runs: from 6 s to 16 s (both of those: 24 atoms, 18 k-points) on 16 vCPUs, summing to 2.7 min.", "r²SCAN DFPT permittivity and Born charges with their ground state (6 atoms, 225 k-points, further k-points of its own for the field's response): 70 s on 4 vCPUs (Intel Xeon 6975P-C).", "phono3py and FourPhonon, phonon Boltzmann transport with three-phonon scattering and randomly sampled four-phonon processes, after a fit of force constants to given forces (6 atoms, 2,205 three-phonon q-points): 4.5 min on 16 vCPUs (Intel Xeon).", "Together these used 7.8 vCPU-hours."]}}